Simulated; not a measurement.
{"series": "On oxides, a metal atom takes 4 CF₃COO", "what_changes": "the surface", "about": "These values are gathered from the members' own records, and the series may have further members that aren't given here. A pair of members is compared in the methods that have both. The methods disagree on it if two put it in opposite orders, each by more than any stated margin, and it's otherwise too close to tell if one is within that margin. Signs are counted likewise. A percentage is null where the mean size is within the margin. Agreement between methods doesn't show that they're right.", "quantities": [{"quantity": "the energy to take up the last ligand from its acid, in eV", "methods_and_checks": ["A model of a step in thermal atomic layer etching. Materials and reagents are varied systematically, so this pair needn't be a known or workable etch. Each value is the energy of its equation's right side less the left, so a large positive one is a very unfavourable step. What isn't in square brackets is a gas. Each gas is the one written molecule, though some would condense or form dimers, as those of Al and Ga do strongly. Plane-wave PAW DFT, with no zero-point terms. Learned potentials proposed the structures, r²SCAN+rVV10 converged them, and any other method is a single point on those. RPBE has no dispersion term, so can put a state that dispersion binds, as it does a large adsorbed molecule, far too high. This sort missed our check against whether acetylacetone etches oxide powders continuously, a little or not at all, which tests only an order. Over 9 cases, the energy of an atom's whole removal from one flat face in r²SCAN+rVV10 put 7 of 20 like pairs (35%) in the measured order, where the mark was 75% and chance gives 50%. So these energies alone don't tell which oxides an acid etches. No other acid was tested. Split afterwards, 4 of 6 pairs of one valence were right, but only 3 of the other 14. The likely reason is that these energies lack the entropy of the gas that is used up, and so favour a metal that takes more ligands. With two or more ligands on the atom, one search alone can miss a far lower form. "], "members": [{"member": "amorphous SiO₂ with 1.4 free OH per nm²", "note": "No reliable value was found."}, {"member": "bare amorphous HfO₂", "note": "[Hf with 3 CF₃COO, 3 H] + CF₃COOH → [Hf with 4 CF₃COO, 4 H]. With 3 CF₃COO, a ligand is mainly bonded to a neighbouring Hf atom. With 4 CF₃COO, 1 of the surface's own O has changed site. That state's energy includes this, on which the methods can differ much. With 4 CF₃COO, the Hf atom has moved 2.2 Å from its site, and is already partly removed. By a learned potential, the surface with 4 CF₃COO on its Hf atom and 4 H on its O atoms is metastable by about 0.9 eV. Its own record lists a doubt.", "r²SCAN+rVV10": -1.18, "HSE06-D3(BJ)": -0.99, "rev-vdW-DF2": -0.97, "ωB97M-V": -0.98}, {"member": "bare anatase TiO₂(101)", "note": "[Ti with 3 CF₃COO, 3 H] + CF₃COOH → [Ti with 4 CF₃COO, 4 H]. With 3 CF₃COO, 1 of the surface's own O has changed site. That state's energy includes this, on which the methods can differ much. With 3 CF₃COO, a ligand is mainly bonded to a neighbouring Ti atom. With 4 CF₃COO, the Ti atom has moved 3.0 Å from its site, and is already partly removed. By a learned potential, the surface with 4 CF₃COO on its Ti atom and 4 H on its O atoms is metastable by about 0.4 eV. Its own record lists a doubt.", "r²SCAN+rVV10": -1.28, "HSE06-D3(BJ)": -1.28, "rev-vdW-DF2": -1.2, "RPBE": -0.82, "ωB97M-V": -1.4}, {"member": "bare monoclinic HfO₂(-111)", "note": "[Hf with 3 CF₃COO, 3 H] + CF₃COOH → [Hf with 4 CF₃COO, 4 H]. With 3 CF₃COO, 1 of the surface's own O has changed site. That state's energy includes this, on which the methods can differ much. With 3 CF₃COO, a ligand is mainly bonded to a neighbouring Hf atom. With 4 CF₃COO, 1 of the surface's own O has changed site. That state's energy includes this, on which the methods can differ much. With 4 CF₃COO, a ligand is mainly bonded to a neighbouring Hf atom. By a learned potential, the surface with 4 CF₃COO on its Hf atom and 4 H on its O atoms is metastable by about 1.7 eV.", "r²SCAN+rVV10": -1.17, "HSE06-D3(BJ)": -0.98, "rev-vdW-DF2": -0.79, "RPBE": 0.46, "ωB97M-V": -1.16}, {"member": "bare monoclinic ZrO₂(-111)", "note": "[Zr with 3 CF₃COO, 3 H] + CF₃COOH → [Zr with 4 CF₃COO, 4 H]. With 3 CF₃COO, 1 of the surface's own O has changed site. That state's energy includes this, on which the methods can differ much. With 3 CF₃COO, a ligand is mainly bonded to a neighbouring Zr atom. With 4 CF₃COO, 1 of the surface's own O has changed site. That state's energy includes this, on which the methods can differ much. With 4 CF₃COO, a ligand is mainly bonded to a neighbouring Zr atom. By a learned potential, the surface with 4 CF₃COO on its Zr atom and 4 H on its O atoms is metastable by about 1.1 eV.", "r²SCAN+rVV10": -1.26, "HSE06-D3(BJ)": -1.09, "rev-vdW-DF2": -0.91, "RPBE": 0.41, "ωB97M-V": -1.32}, {"member": "bare rutile SnO₂(110)", "note": "[Sn with 3 CF₃COO, 3 H] + CF₃COOH → [Sn with 4 CF₃COO, 4 H]. With 3 CF₃COO, 1 proton lies under the surface, and no way there was calculated. So that state's energy isn't that of binding on top. With 3 CF₃COO, 1 of the surface's own O has changed site. That state's energy includes this, on which the methods can differ much. With 4 CF₃COO, the Sn atom has moved 5.0 Å from its site, and is already partly removed. By a learned potential, the surface with 4 CF₃COO on its Sn atom and 4 H on its O atoms is metastable by about 3.5 eV. Its own record lists a doubt.", "r²SCAN+rVV10": -0.53, "HSE06-D3(BJ)": -0.33, "RPBE": 0.49, "ωB97M-V": -0.49}, {"member": "bare rutile TiO₂(110)", "note": "[Ti with 3 CF₃COO, 3 H] + CF₃COOH → [Ti with 4 CF₃COO, 4 H]. With 3 CF₃COO, the Ti atom has moved 2.2 Å from its site, and is already partly removed. With 4 CF₃COO, the Ti atom has moved 4.5 Å from its site, and is already partly removed. By a learned potential, the surface with 3 CF₃COO on its Ti atom and 3 H on its O atoms is metastable by about 1.3 eV. Its own record lists a doubt.", "r²SCAN+rVV10": -1.2, "HSE06-D3(BJ)": -0.9, "rev-vdW-DF2": -0.89, "RPBE": 0.52, "ωB97M-V": -1.13}]}, {"quantity": "the energy for the atom to leave with its ligands, in eV", "methods_and_checks": ["A model of a step in thermal atomic layer etching. Materials and reagents are varied systematically, so this pair needn't be a known or workable etch. Each value is the energy of its equation's right side less the left, so a large positive one is a very unfavourable step. What isn't in square brackets is a gas. Each gas is the one written molecule, though some would condense or form dimers, as those of Al and Ga do strongly. Plane-wave PAW DFT, with no zero-point terms. Learned potentials proposed the structures, r²SCAN+rVV10 converged them, and any other method is a single point on those. RPBE has no dispersion term, so can put a state that dispersion binds, as it does a large adsorbed molecule, far too high. This sort missed our check against whether acetylacetone etches oxide powders continuously, a little or not at all, which tests only an order. Over 9 cases, the energy of an atom's whole removal from one flat face in r²SCAN+rVV10 put 7 of 20 like pairs (35%) in the measured order, where the mark was 75% and chance gives 50%. So these energies alone don't tell which oxides an acid etches. No other acid was tested. Split afterwards, 4 of 6 pairs of one valence were right, but only 3 of the other 14. The likely reason is that these energies lack the entropy of the gas that is used up, and so favour a metal that takes more ligands. With two or more ligands on the atom, one search alone can miss a far lower form. "], "members": [{"member": "amorphous SiO₂ with 1.4 free OH per nm²", "note": "No reliable value was found."}, {"member": "bare amorphous HfO₂", "note": "[Hf with 4 CF₃COO, 4 H] → [vacancy, 4 H] + Hf(CF₃COO)₄. With 4 CF₃COO, 1 of the surface's own O has changed site. That state's energy includes this, on which the methods can differ much. With 4 CF₃COO, the Hf atom has moved 2.2 Å from its site, and is already partly removed. By a learned potential, the surface with 4 CF₃COO on its Hf atom and 4 H on its O atoms is metastable by about 0.9 eV. Its own record lists a doubt.", "r²SCAN+rVV10": 4.62, "HSE06-D3(BJ)": 4.41, "rev-vdW-DF2": 3.75, "ωB97M-V": 4.74}, {"member": "bare anatase TiO₂(101)", "note": "[Ti with 4 CF₃COO, 4 H] → [vacancy, 4 H] + Ti(CF₃COO)₄. With 4 CF₃COO, the Ti atom has moved 3.0 Å from its site, and is already partly removed. Around the vacancy, 1 proton lies under the surface, and no way there was calculated. So that state's energy isn't that of binding on top. By a learned potential, the surface with 4 CF₃COO on its Ti atom and 4 H on its O atoms is metastable by about 0.4 eV. Its own record lists a doubt.", "r²SCAN+rVV10": 4.36, "HSE06-D3(BJ)": 4.65, "rev-vdW-DF2": 3.65, "RPBE": 1.1, "ωB97M-V": 4.63}, {"member": "bare monoclinic HfO₂(-111)", "note": "[Hf with 4 CF₃COO, 4 H] → [vacancy, 4 H] + Hf(CF₃COO)₄. With 4 CF₃COO, 1 of the surface's own O has changed site. That state's energy includes this, on which the methods can differ much. With 4 CF₃COO, a ligand is mainly bonded to a neighbouring Hf atom. By a learned potential, the surface with 4 CF₃COO on its Hf atom and 4 H on its O atoms is metastable by about 1.7 eV.", "r²SCAN+rVV10": 6.79, "HSE06-D3(BJ)": 6.6, "rev-vdW-DF2": 5.54, "RPBE": 1.26, "ωB97M-V": 7.2}, {"member": "bare monoclinic ZrO₂(-111)", "note": "[Zr with 4 CF₃COO, 4 H] → [vacancy, 4 H] + Zr(CF₃COO)₄. With 4 CF₃COO, 1 of the surface's own O has changed site. That state's energy includes this, on which the methods can differ much. With 4 CF₃COO, a ligand is mainly bonded to a neighbouring Zr atom. By a learned potential, the surface with 4 CF₃COO on its Zr atom and 4 H on its O atoms is metastable by about 1.1 eV.", "r²SCAN+rVV10": 6.69, "HSE06-D3(BJ)": 6.68, "rev-vdW-DF2": 5.58, "RPBE": 1.24, "ωB97M-V": 7.22}, {"member": "bare rutile SnO₂(110)", "note": "[Sn with 4 CF₃COO, 4 H] → [vacancy, 4 H] + Sn(CF₃COO)₄. With 4 CF₃COO, the Sn atom has moved 5.0 Å from its site, and is already partly removed. By a learned potential, the surface with 4 CF₃COO on its Sn atom and 4 H on its O atoms is metastable by about 3.5 eV. Its own record lists a doubt.", "r²SCAN+rVV10": 4.29, "HSE06-D3(BJ)": 4.16, "rev-vdW-DF2": 3.23, "RPBE": 0.43, "ωB97M-V": 4.56}, {"member": "bare rutile TiO₂(110)", "note": "[Ti with 4 CF₃COO, 4 H] → [vacancy, 4 H] + Ti(CF₃COO)₄. With 4 CF₃COO, the Ti atom has moved 4.5 Å from its site, and is already partly removed. By a learned potential, the surface with 4 CF₃COO on its Ti atom and 4 H on its O atoms is metastable by about 0.3 eV. Its own record lists a doubt.", "r²SCAN+rVV10": 4.21, "HSE06-D3(BJ)": 4.31, "rev-vdW-DF2": 3.52, "ωB97M-V": 4.33}]}, {"quantity": "the energy of the whole removal from this site, in eV", "methods_and_checks": ["A model of a step in thermal atomic layer etching. Materials and reagents are varied systematically, so this pair needn't be a known or workable etch. Each value is the energy of its equation's right side less the left, so a large positive one is a very unfavourable step. What isn't in square brackets is a gas. Each gas is the one written molecule, though some would condense or form dimers, as those of Al and Ga do strongly. Plane-wave PAW DFT, with no zero-point terms. Learned potentials proposed the structures, r²SCAN+rVV10 converged them, and any other method is a single point on those. RPBE has no dispersion term, so can put a state that dispersion binds, as it does a large adsorbed molecule, far too high. This sort missed our check against whether acetylacetone etches oxide powders continuously, a little or not at all, which tests only an order. Over 9 cases, the energy of an atom's whole removal from one flat face in r²SCAN+rVV10 put 7 of 20 like pairs (35%) in the measured order, where the mark was 75% and chance gives 50%. So these energies alone don't tell which oxides an acid etches. No other acid was tested. Split afterwards, 4 of 6 pairs of one valence were right, but only 3 of the other 14. The likely reason is that these energies lack the entropy of the gas that is used up, and so favour a metal that takes more ligands. With two or more ligands on the atom, one search alone can miss a far lower form. "], "members": [{"member": "amorphous SiO₂ with 1.4 free OH per nm²", "note": "[surface] + 4 CF₃COOH → [vacancy, 4 H] + Si(CF₃COO)₄. Around the vacancy, 1 proton lies under the surface, and no way there was calculated. So that state's energy isn't that of binding on top. Around the vacancy, 1 of the surface's own O has changed site. That state's energy includes this, on which the methods can differ much. By a learned potential, the surface without its Si atom and with 4 H in its place is metastable by about 1.1 eV. The reacting Si is in a strained three-membered ring, so it's probably more reactive than most of a silica surface. The whole face can rebuild to a lower form. Its own record lists a doubt.", "r²SCAN+rVV10": -1.89, "HSE06-D3(BJ)": -1.68, "rev-vdW-DF2": -1.52, "RPBE": -0.61, "ωB97M-V": -1.82}, {"member": "bare amorphous HfO₂", "note": "[surface] + 4 CF₃COOH → [vacancy, 4 H] + Hf(CF₃COO)₄. Its own record lists a doubt.", "r²SCAN+rVV10": -3.33, "HSE06-D3(BJ)": -2.85, "rev-vdW-DF2": -2.82, "RPBE": -2.1, "ωB97M-V": -3.18}, {"member": "bare anatase TiO₂(101)", "note": "[surface] + 4 CF₃COOH → [vacancy, 4 H] + Ti(CF₃COO)₄. Around the vacancy, 1 proton lies under the surface, and no way there was calculated. So that state's energy isn't that of binding on top. Its own record lists a doubt.", "r²SCAN+rVV10": -0.8, "HSE06-D3(BJ)": 0.01, "rev-vdW-DF2": -0.5, "RPBE": 0.42, "ωB97M-V": -0.5}, {"member": "bare monoclinic HfO₂(-111)", "note": "[surface] + 4 CF₃COOH → [vacancy, 4 H] + Hf(CF₃COO)₄.", "r²SCAN+rVV10": -1.86, "HSE06-D3(BJ)": -1.35, "rev-vdW-DF2": -1.52, "RPBE": -1.0, "ωB97M-V": -1.69}, {"member": "bare monoclinic ZrO₂(-111)", "note": "[surface] + 4 CF₃COOH → [vacancy, 4 H] + Zr(CF₃COO)₄.", "r²SCAN+rVV10": -1.72, "HSE06-D3(BJ)": -1.16, "rev-vdW-DF2": -1.4, "RPBE": -0.92, "ωB97M-V": -1.56}, {"member": "bare rutile SnO₂(110)", "note": "[surface] + 4 CF₃COOH → [vacancy, 4 H] + Sn(CF₃COO)₄. Its own record lists a doubt.", "r²SCAN+rVV10": -1.97, "HSE06-D3(BJ)": -1.33, "rev-vdW-DF2": -1.61, "RPBE": -0.99, "ωB97M-V": -1.73}, {"member": "bare rutile TiO₂(110)", "note": "[surface] + 4 CF₃COOH → [vacancy, 4 H] + Ti(CF₃COO)₄. Its own record lists a doubt.", "r²SCAN+rVV10": -1.12, "HSE06-D3(BJ)": -0.37, "rev-vdW-DF2": -0.73, "RPBE": 0.22, "ωB97M-V": -0.88}], "agreement": {"margin": 0.03, "all methods but RPBE": {"on_each_member's_sign": {"agree": 6, "disagree": 0, "too_close_to_tell": 1}, "on_each_pair's_order": {"agree": 18, "disagree": 1, "too_close_to_tell": 2}}, "all methods": {"on_each_member's_sign": {"agree": 5, "disagree": 2}, "on_each_pair's_order": {"agree": 17, "disagree": 3, "too_close_to_tell": 1}}, "HSE06-D3(BJ) against r²SCAN+rVV10": {"on_each_member's_sign": {"agree": 6, "disagree": 0, "too_close_to_tell": 1}, "on_each_pair's_order": {"agree": 18, "disagree": 1, "too_close_to_tell": 2}, "mean_difference": 0.566, "mean_absolute_difference_as_percent_of_the_mean_size": 31.2, "mean_absolute_difference_in_changes_between_members_as_percent_of_their_mean_size": 26.1}, "rev-vdW-DF2 against r²SCAN+rVV10": {"on_each_member's_sign": {"agree": 7, "disagree": 0}, "on_each_pair's_order": {"agree": 20, "disagree": 0, "too_close_to_tell": 1}, "mean_difference": 0.37, "mean_absolute_difference_as_percent_of_the_mean_size": 20.4, "mean_absolute_difference_in_changes_between_members_as_percent_of_their_mean_size": 8.5}, "ωB97M-V against r²SCAN+rVV10": {"on_each_member's_sign": {"agree": 7, "disagree": 0}, "on_each_pair's_order": {"agree": 19, "disagree": 1, "too_close_to_tell": 1}, "mean_difference": 0.19, "mean_absolute_difference_as_percent_of_the_mean_size": 10.5, "mean_absolute_difference_in_changes_between_members_as_percent_of_their_mean_size": 10.0}, "RPBE against r²SCAN+rVV10": {"on_each_member's_sign": {"agree": 5, "disagree": 2}, "on_each_pair's_order": {"agree": 18, "disagree": 1, "too_close_to_tell": 2}, "mean_difference": 1.1, "mean_absolute_difference_as_percent_of_the_mean_size": 60.8, "mean_absolute_difference_in_changes_between_members_as_percent_of_their_mean_size": 28.6}}}, {"quantity": "the energy of the whole removal from the bulk crystal, in eV", "methods_and_checks": ["A model of a step in thermal atomic layer etching. Materials and reagents are varied systematically, so this pair needn't be a known or workable etch. Each value is the energy of its equation's right side less the left, so a large positive one is a very unfavourable step. What isn't in square brackets is a gas. Each gas is the one written molecule, though some would condense or form dimers, as those of Al and Ga do strongly. Plane-wave PAW DFT, with no zero-point terms. Learned potentials proposed the structures, r²SCAN+rVV10 converged them, and any other method is a single point on those. RPBE has no dispersion term, so can put a state that dispersion binds, as it does a large adsorbed molecule, far too high. This sort missed our check against whether acetylacetone etches oxide powders continuously, a little or not at all, which tests only an order. Over 9 cases, the energy of an atom's whole removal from one flat face in r²SCAN+rVV10 put 7 of 20 like pairs (35%) in the measured order, where the mark was 75% and chance gives 50%. So these energies alone don't tell which oxides an acid etches. No other acid was tested. Split afterwards, 4 of 6 pairs of one valence were right, but only 3 of the other 14. The likely reason is that these energies lack the entropy of the gas that is used up, and so favour a metal that takes more ligands. With two or more ligands on the atom, one search alone can miss a far lower form. "], "members": [{"member": "bare anatase TiO₂(101)", "note": "[Ti's share of the crystal] + 4 CF₃COOH → Ti(CF₃COO)₄ + 2 H₂O. It doesn't depend on the face. Its own record lists a doubt.", "r²SCAN+rVV10": 0.76, "HSE06-D3(BJ)": 1.36, "rev-vdW-DF2": 0.8, "RPBE": 0.79, "ωB97M-V": 1.0}, {"member": "bare monoclinic HfO₂(-111)", "note": "[Hf's share of the crystal] + 4 CF₃COOH → Hf(CF₃COO)₄ + 2 H₂O. It doesn't depend on the face.", "r²SCAN+rVV10": 0.64, "HSE06-D3(BJ)": 1.01, "rev-vdW-DF2": 0.65, "RPBE": 0.32, "ωB97M-V": 0.76}, {"member": "bare monoclinic ZrO₂(-111)", "note": "[Zr's share of the crystal] + 4 CF₃COOH → Zr(CF₃COO)₄ + 2 H₂O. It doesn't depend on the face.", "r²SCAN+rVV10": 0.6, "HSE06-D3(BJ)": 1.06, "rev-vdW-DF2": 0.64, "RPBE": 0.3, "ωB97M-V": 0.76}, {"member": "bare rutile SnO₂(110)", "note": "[Sn's share of the crystal] + 4 CF₃COOH → Sn(CF₃COO)₄ + 2 H₂O. It doesn't depend on the face. Its own record lists a doubt.", "r²SCAN+rVV10": 0.53, "HSE06-D3(BJ)": 0.94, "rev-vdW-DF2": 0.42, "RPBE": 0.18, "ωB97M-V": 0.8}, {"member": "bare rutile TiO₂(110)", "note": "[Ti's share of the crystal] + 4 CF₃COOH → Ti(CF₃COO)₄ + 2 H₂O. It doesn't depend on the face. Its own record lists a doubt.", "r²SCAN+rVV10": 0.76, "HSE06-D3(BJ)": 1.34, "rev-vdW-DF2": 0.78, "RPBE": 0.65, "ωB97M-V": 1.02}], "agreement": {"margin": 0.03, "all methods but RPBE": {"on_each_member's_sign": {"agree": 5, "disagree": 0}, "on_each_pair's_order": {"agree": 6, "disagree": 3, "too_close_to_tell": 1}}, "all methods": {"on_each_member's_sign": {"agree": 5, "disagree": 0}, "on_each_pair's_order": {"agree": 6, "disagree": 3, "too_close_to_tell": 1}}, "HSE06-D3(BJ) against r²SCAN+rVV10": {"on_each_member's_sign": {"agree": 5, "disagree": 0}, "on_each_pair's_order": {"agree": 8, "disagree": 1, "too_close_to_tell": 1}, "mean_difference": 0.484, "mean_absolute_difference_as_percent_of_the_mean_size": 73.6, "mean_absolute_difference_in_changes_between_members_as_percent_of_their_mean_size": 101.6}, "rev-vdW-DF2 against r²SCAN+rVV10": {"on_each_member's_sign": {"agree": 5, "disagree": 0}, "on_each_pair's_order": {"agree": 8, "disagree": 0, "too_close_to_tell": 2}, "mean_difference": 0.0, "mean_absolute_difference_as_percent_of_the_mean_size": 6.7, "mean_absolute_difference_in_changes_between_members_as_percent_of_their_mean_size": 53.2}, "ωB97M-V against r²SCAN+rVV10": {"on_each_member's_sign": {"agree": 5, "disagree": 0}, "on_each_pair's_order": {"agree": 6, "disagree": 2, "too_close_to_tell": 2}, "mean_difference": 0.21, "mean_absolute_difference_as_percent_of_the_mean_size": 31.9, "mean_absolute_difference_in_changes_between_members_as_percent_of_their_mean_size": 64.5}, "RPBE against r²SCAN+rVV10": {"on_each_member's_sign": {"agree": 5, "disagree": 0}, "on_each_pair's_order": {"agree": 8, "disagree": 0, "too_close_to_tell": 2}, "mean_difference": -0.21, "mean_absolute_difference_as_percent_of_the_mean_size": 33.7, "mean_absolute_difference_in_changes_between_members_as_percent_of_their_mean_size": 156.5}}}]}